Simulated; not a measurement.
{"material": "amorphous Zr₀.₉Sc₀.₁O₁.₉₅ on GaN", "family": "amorphous insulators on GaN and silicon carbide", "design": {"channel": "GaN", "host": "Zr", "guest": "Sc", "share": 0.1, "nitrogen": 0}, "what": "one cell of amorphous Zr₀.₉Sc₀.₁O₁.₉₅", "formula": "Sc4Zr31O68", "method": "Quenched from the melt with the learned potential PET-MAD, which also gave the vibrations, and relaxed with its cell in r²SCAN (our DFT code). The gap with vibrations is from one snapshot, so its difference from the gap at rest is noisy. A gap is at Γ. It passes over one filled level for every 20 anions, and up to as many empty ones that are spread over fewer than ten atoms. The optical permittivity is from r²SCAN in VASP.", "check_against_measurements": {"summary": "Barriers for holes were compared with 18 photoemission values from three groups, mostly of simple oxides on GaN. A change of insulator within one group's values was 0.63 eV off, against 1.03 eV for predicting no change, but among the metal oxides alone it was hardly better than predicting no change. Barriers for electrons failed the same check (1.6 eV off, no better than no change), and oxynitrides, the interface's own dipole and the other properties are unchecked.", "properties": {"barrier for holes": {"bar": "missed, with an error in a change of 0.63 eV, where 0.5 was allowed and predicting no change gives 1.03", "least_change_taken_as_resolved": "0.65 eV"}}, "failed": {"barrier for electrons": "an error in a change of 1.63 eV, against a bar of 0.50 and 1.60 for predicting no change"}}, "known_limit": "Against 12 measured cases on GaN and SiC, ten of this method's conduction edges were within about 0.8 eV, as often high as low. MgO's was about 3 eV too low, and that of an oxide of Al and Ti 1.5 eV too high. So a change in the barrier for electrons between insulators was no better than predicting none.", "caveats": ["By our own rule, a cell is partly crystallised if its cations' strongest Bragg peak is over half a perfect crystal's. Glassy ones have 0.15 to 0.4 of it, and some lie between.", "The hybrid's gaps of these glasses can miss those of real films by about 2 eV either way. Silica's is 9.9 eV against a measured 8.9 (Afanas'ev and Stesmans, 2000), and MgO's barriers on GaN are 2.3 eV for holes and 0.1 for electrons, against a measured 1.2 and 2.8 (Supardan and colleagues, 2019)."], "quench_ps": 13.8, "partly_crystallised": false, "density_g_cm3": 5.029, "optical_permittivity_zz": 4.496, "gap_ev": {"r2scan": 4.108, "hse06": 5.179, "dielectric_dependent_pbe0": 5.684, "dielectric_dependent_pbe0_with_vibrations": 5.179}, "cations": {"Sc": {"anions_around": 6.25, "median_bond_angstrom": 2.135}, "Zr": {"anions_around": 6.452, "median_bond_angstrom": 2.118}}, "largest_force_left_ev_angstrom": 0.056, "structure_from_learned_potential": {"lattice_angstrom": [[11.104, 0.0, 0.0], [0.0, 11.104, 0.0], [0.0, 0.0, 11.104]], "sites_fractional": [["Sc", 0.6838, 0.1105, 0.0275], ["Zr", 0.7971, 0.6624, 0.684], ["O", 0.204, 0.7314, 0.3937], ["O", 0.1416, 0.2234, 0.2529], ["O", 0.6054, 0.4547, 0.0083], ["O", 0.955, 0.615, 0.7834], ["O", 0.0273, 0.2608, 0.0058], ["Zr", 0.0152, 0.1241, 0.1395], ["O", 0.8903, 0.514, 0.0921], ["O", 0.4454, 0.4973, 0.2432], ["Sc", 0.8503, 0.6856, 0.1498], ["O", 0.1582, 0.4753, 0.2493], ["Zr", 0.6321, 0.3384, 0.816], ["O", 0.9582, 0.0851, 0.3181], ["Zr", 0.8764, 0.3123, 0.5645], ["Zr", 0.6027, 0.834, 0.1006], ["Zr", 0.1384, 0.0568, 0.3735], ["O", 0.4358, 0.6096, 0.6381], ["O", 0.5473, 0.7005, 0.9816], ["O", 0.909, 0.3076, 0.1957], ["Zr", 0.7529, 0.3851, 0.1162], ["O", 0.931, 0.7025, 0.3006], ["Zr", 0.913, 0.2131, 0.8539], ["O", 0.6394, 0.9987, 0.2119], ["O", 0.5678, 0.1634, 0.3921], ["Zr", 0.4756, 0.0315, 0.2974], ["O", 0.196, 0.5986, 0.7486], ["O", 0.527, 0.9425, 0.4649], ["O", 0.6613, 0.2353, 0.1803], ["O", 0.4269, 0.1768, 0.1867], ["O", 0.3591, 0.3828, 0.0256], ["Sc", 0.6323, 0.1018, 0.5607], ["O", 0.4612, 0.4197, 0.7759], ["Zr", 0.8893, 0.9841, 0.5596], ["O", 0.5977, 0.765, 0.7178], ["Zr", 0.0931, 0.6803, 0.8954], ["Zr", 0.3806, 0.1995, 0.0024], ["O", 0.3702, 0.5826, 0.9077], ["O", 0.1267, 0.4996, 0.9642], ["O", 0.0395, 0.9967, 0.0074], ["O", 0.0563, 0.1108, 0.8086], ["Zr", 0.8978, 0.8896, 0.9415], ["Zr", 0.0455, 0.4974, 0.6688], ["O", 0.0224, 0.3316, 0.7495], ["O", 0.6732, 0.4429, 0.2686], ["O", 0.6782, 0.5301, 0.7744], ["Zr", 0.524, 0.7794, 0.5468], ["O", 0.6568, 0.6856, 0.2135], ["O", 0.5798, 0.2669, 0.6481], ["O", 0.2653, 0.2425, 0.8603], ["O", 0.3188, 0.0199, 0.4034], ["O", 0.8094, 0.0511, 0.8913], ["Zr", 0.2939, 0.6039, 0.3016], ["O", 0.8651, 0.5026, 0.6064], ["Zr", 0.7743, 0.1241, 0.2971], ["Zr", 0.2669, 0.6574, 0.577], ["O", 0.2282, 0.0197, 0.7006], ["O", 0.958, 0.1491, 0.5998], ["O", 0.5454, 0.428, 0.4593], ["Zr", 0.3675, 0.0137, 0.5863], ["O", 0.0392, 0.3877, 0.5042], ["O", 0.6717, 0.6685, 0.5096], ["Zr", 0.2744, 0.4322, 0.8577], ["O", 0.5417, 0.2049, 0.9249], ["O", 0.7772, 0.2504, 0.438], ["O", 0.3451, 0.823, 0.5958], ["O", 0.0815, 0.6372, 0.5572], ["O", 0.752, 0.0184, 0.6684], ["Zr", 0.1833, 0.3442, 0.3925], ["Zr", 0.2696, 0.8706, 0.1101], ["Zr", 0.521, 0.6141, 0.8007], ["O", 0.361, 0.3044, 0.4023], ["O", 0.7956, 0.8042, 0.815], ["O", 0.4507, 0.683, 0.4012], ["O", 0.984, 0.7345, 0.0272], ["O", 0.2359, 0.3866, 0.6724], ["O", 0.0581, 0.9295, 0.4782], ["O", 0.2249, 0.808, 0.9455], ["O", 0.7835, 0.8373, 0.0765], ["O", 0.7659, 0.2809, 0.9582], ["O", 0.317, 0.6855, 0.1425], ["Zr", 0.427, 0.3604, 0.5891], ["Zr", 0.0195, 0.754, 0.4392], ["Sc", 0.6554, 0.9311, 0.7937], ["Zr", 0.1647, 0.2071, 0.6848], ["O", 0.1559, 0.9684, 0.2112], ["O", 0.7914, 0.2851, 0.7319], ["O", 0.3566, 0.1942, 0.6205], ["O", 0.8408, 0.0869, 0.1226], ["O", 0.7629, 0.0082, 0.4395], ["O", 0.8842, 0.7911, 0.5698], ["Zr", 0.6038, 0.5837, 0.3638], ["Zr", 0.1658, 0.975, 0.8667], ["O", 0.2786, 0.5081, 0.4669], ["O", 0.435, 0.8932, 0.1769], ["Zr", 0.5211, 0.3195, 0.3041], ["O", 0.2949, 0.028, 0.0001], ["Zr", 0.4602, 0.5486, 0.0638], ["Zr", 0.0412, 0.4129, 0.1142], ["O", 0.0394, 0.8484, 0.8179], ["O", 0.5204, 0.0061, 0.683], ["O", 0.1633, 0.1878, 0.4962], ["O", 0.5966, 0.9578, 0.9645]]}, "structure_after_r2scan": {"lattice_angstrom": [[11.088, -0.027, 0.007], [-0.027, 10.801, -0.174], [0.007, -0.174, 11.295]], "sites_fractional": [["Sc", 0.6869, 0.1134, 0.0294], ["Zr", 0.7821, 0.6756, 0.6896], ["O", 0.1911, 0.726, 0.4035], ["O", 0.1439, 0.2113, 0.2669], ["O", 0.6013, 0.4502, 0.0106], ["O", 0.9404, 0.6217, 0.7889], ["O", 0.0449, 0.2779, 0.0135], ["Zr", 0.0123, 0.1392, 0.1434], ["O", 0.8899, 0.5309, 0.1004], ["O", 0.4439, 0.4959, 0.2404], ["Sc", 0.8588, 0.7074, 0.1519], ["O", 0.1634, 0.4688, 0.2616], ["Zr", 0.6568, 0.3464, 0.8305], ["O", 0.9538, 0.0823, 0.3128], ["Zr", 0.8113, 0.3164, 0.5653], ["Zr", 0.6004, 0.8296, 0.0968], ["Zr", 0.1275, 0.0411, 0.3587], ["O", 0.4276, 0.6169, 0.6498], ["O", 0.5292, 0.6907, 0.986], ["O", 0.9191, 0.3173, 0.1894], ["Zr", 0.7571, 0.3954, 0.1237], ["O", 0.9299, 0.7136, 0.3071], ["Zr", 0.9312, 0.2189, 0.8743], ["O", 0.6396, 0.9878, 0.213], ["O", 0.5805, 0.1574, 0.3816], ["Zr", 0.4729, 0.0248, 0.2919], ["O", 0.1811, 0.5734, 0.7469], ["O", 0.5117, 0.9387, 0.4569], ["O", 0.6686, 0.2377, 0.1792], ["O", 0.4362, 0.1759, 0.1822], ["O", 0.3451, 0.3709, 0.0223], ["Sc", 0.6083, 0.079, 0.5554], ["O", 0.4884, 0.407, 0.7687], ["Zr", 0.8824, 0.9948, 0.5849], ["O", 0.603, 0.7542, 0.7335], ["Zr", 0.093, 0.6842, 0.8904], ["Zr", 0.3907, 0.189, 0.0009], ["O", 0.3597, 0.5581, 0.8981], ["O", 0.1247, 0.5127, 0.9729], ["O", 0.0374, 0.0393, 0.984], ["O", 0.0268, 0.0993, 0.7683], ["Zr", 0.9029, 0.9031, 0.9374], ["Zr", 0.0148, 0.492, 0.6751], ["O", 0.0685, 0.3468, 0.784], ["O", 0.6713, 0.4552, 0.269], ["O", 0.6862, 0.5343, 0.7875], ["Zr", 0.5093, 0.7835, 0.5729], ["O", 0.6653, 0.701, 0.2191], ["O", 0.6409, 0.2799, 0.6343], ["O", 0.2576, 0.21, 0.8738], ["O", 0.308, 0.9934, 0.3747], ["O", 0.8068, 0.062, 0.8941], ["Zr", 0.2964, 0.6096, 0.3092], ["O", 0.8485, 0.503, 0.5927], ["Zr", 0.7703, 0.1155, 0.2999], ["Zr", 0.2532, 0.6453, 0.5846], ["O", 0.2318, 0.0432, 0.6956], ["O", 0.94, 0.1764, 0.5796], ["O", 0.5525, 0.4359, 0.4604], ["Zr", 0.3414, 0.01, 0.5578], ["O", 0.0736, 0.3661, 0.5401], ["O", 0.6628, 0.6827, 0.5185], ["Zr", 0.2509, 0.4032, 0.8536], ["O", 0.5527, 0.2033, 0.9182], ["O", 0.7833, 0.2732, 0.4022], ["O", 0.3218, 0.8208, 0.5905], ["O", 0.0679, 0.6288, 0.5665], ["O", 0.735, 0.0385, 0.6772], ["Zr", 0.198, 0.337, 0.401], ["Zr", 0.2635, 0.8618, 0.0993], ["Zr", 0.5151, 0.6025, 0.8086], ["O", 0.3722, 0.2981, 0.4016], ["O", 0.7986, 0.8267, 0.807], ["O", 0.446, 0.6881, 0.4043], ["O", 0.9976, 0.7552, 0.0301], ["O", 0.2795, 0.3402, 0.6712], ["O", 0.0464, 0.9373, 0.4862], ["O", 0.2304, 0.8123, 0.9287], ["O", 0.7787, 0.8334, 0.0539], ["O", 0.7762, 0.2869, 0.9704], ["O", 0.3015, 0.6746, 0.1419], ["Zr", 0.4532, 0.348, 0.591], ["Zr", 0.0102, 0.7541, 0.4526], ["Sc", 0.6464, 0.9378, 0.7984], ["Zr", 0.1269, 0.2109, 0.6558], ["O", 0.1377, 0.959, 0.192], ["O", 0.8336, 0.3193, 0.7601], ["O", 0.442, 0.1635, 0.5828], ["O", 0.8427, 0.0806, 0.1231], ["O", 0.7669, 0.0138, 0.4544], ["O", 0.8777, 0.7966, 0.5792], ["Zr", 0.6035, 0.6022, 0.365], ["Zr", 0.1731, 0.9983, 0.8603], ["O", 0.2806, 0.5064, 0.4678], ["O", 0.4303, 0.8866, 0.1676], ["Zr", 0.5324, 0.3204, 0.3037], ["O", 0.2985, 0.0219, 0.0027], ["Zr", 0.4419, 0.5347, 0.0609], ["Zr", 0.0474, 0.4363, 0.1201], ["O", 0.044, 0.8586, 0.8186], ["O", 0.5092, 0.9563, 0.6713], ["O", 0.1952, 0.1576, 0.4944], ["O", 0.5892, 0.9607, 0.9674]]}, "run_times": ["r²SCAN and HSE06 on the channel's crystal in our DFT code (4 atoms): 11 s on 16 vCPUs (Intel Xeon).", "melt, quench and vibrations of the glass with PET-MAD, 6 runs (103 atoms): 1,187 to 2,094 s each on 4 vCPUs (AMD EPYC, Intel Xeon).", "r²SCAN relaxation of the glass in our DFT code, 6 runs (103 atoms): 127 to 1,680 s each on 16 vCPUs (AMD EPYC, Intel Xeon).", "levels of the glass in our DFT code, once with HSE06 and twice with dielectric-dependent PBE0, 6 runs (103 atoms): 206 to 635 s each on 16 vCPUs (AMD EPYC, Intel Xeon).", "melt and quench of the insulator on the channel with PET-MAD, 10 runs (283 atoms): 643 to 2,051 s each on 16 vCPUs (AMD EPYC, Intel Xeon).", "r²SCAN relaxation of the stack in our DFT code, 10 runs (373 atoms): 354 to 1,559 s each on 16 vCPUs (AMD EPYC, Intel Xeon)."]}